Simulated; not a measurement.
{"formula": "LaNi3PdGa", "space_group": "P2/m", "property": "plasma frequency and Fermi velocity", "method": {"name": "r²SCAN", "program": "The DFT code and BoltzTraP2 26.3.1", "known_error": "In our tests on 28 metals, its plasma frequencies missed the measured ones by 13% in the median and were mostly too high, most of all in the magnets Fe and FeSn, at 1.7 and 2.6 times the measured."}, "notes": ["BoltzTraP2 interpolated the bands from 4554 irreducible k-points. The sums over the Fermi surface are at 300 K, without spin–orbit coupling. The plasma frequency is Drude's, unscreened. All electrons are taken to have one mean free path λ, which isn't calculated. Correlations that make electrons heavier are left out."], "structure": {"cell": {"a": 4.89, "b": 4.072, "c": 5.199, "beta": 116.21}, "sites": [["La", "1a", 0, 0, 0], ["Ni", "1f", 0, 0.5, 0.5], ["Ni", "2m", 0.3019, 0, 0.6217], ["Pd", "1e", 0.5, 0.5, 0], ["Ga", "1h", 0.5, 0.5, 0.5]], "relaxed_in": "r²SCAN", "starting_structure": "a calculated one, made by putting other elements into a structure from the Materials Project or the Crystallography Open Database and relaxing it with the learned potential PET-OMat"}, "values": {"plasma_frequency_eV": 3.45, "rms_fermi_velocity_1e5_m_per_s": 4.29, "resistivity_times_mean_free_path_1e-16_ohm_m2": 19.2, "lowest_plasma_frequency_eV": 2.66, "highest_plasma_frequency_eV": 4.1, "resistivity_times_mean_free_path_along_best_axis_1e-16_ohm_m2": 14.6, "resistivity_times_mean_free_path_along_worst_axis_1e-16_ohm_m2": 29.8}, "ground_state": {"method": "r²SCAN", "program": "dft", "energy_above_hull_meV_per_atom": 0, "magnetic_order": "none"}, "notes_on_the_results": {"notes": ["The plasma frequency is 4.10 eV at 12° from a, 3.44 along b and 2.66 at 12° from the normal to the ab plane, with a root mean square of 3.45. On their own k-mesh, these sums have 0.38 states per eV and atom at the Fermi level.", "The resistivity times λ is 14.6 × 10⁻¹⁶ Ω m² at 15° from a, 18.5 along b and 29.8 at 15° from the normal to the ab plane, with a harmonic mean of 19.2."]}, "run_times": {"this_property": ["r²SCAN single point with band energies (6 atoms, 504 k-points, bands at 230 k-points): 25 s on 4 vCPUs (AMD EPYC).", "r²SCAN single point with band energies, 9 runs (6 atoms, 504 k-points): from 10 s (bands at 603 k-points) to 18 s (bands at 1,518 k-points) on 16 vCPUs (AMD EPYC), summing to 2.1 min.", "BoltzTraP2, band interpolation and Boltzmann transport, 3 runs (6 atoms, 6 bands): from 3 s (230 irreducible k-points) to 12 s (1,664 irreducible k-points) on 4 vCPUs (Intel Xeon), summing to 20 s.", "BoltzTraP2, band interpolation and Boltzmann transport (6 atoms, 6 bands, 4,554 irreducible k-points): 42 s on 32 vCPUs (AMD EPYC).", "Together these used 58 vCPU-minutes."]}}